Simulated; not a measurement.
{"material": "amorphous Ga₀.₆Zr₀.₄O₁.₇ on 4H-SiC", "family": "amorphous insulators on GaN and silicon carbide", "design": {"channel": "4H-SiC", "host": "Ga", "guest": "Zr", "share": 0.4, "nitrogen": 0}, "what": "one periodic stack of amorphous Ga₀.₆Zr₀.₄O₁.₇ and 4H-SiC(0001), with two interfaces", "formula": "Ga24Zr16C120H24O80Si120", "method": "Quenched from the melt with the learned potential PET-MAD, and partly relaxed in r²SCAN with the channel's inner planes held. The barriers use this stack's line-up, HSE06 edges for the channel, and dielectric-dependent PBE0 edges for the vibrating glass. The channel is two mirrored halves, whose backs are capped with hydrogen and face each other across a gap.", "check_against_measurements": {"summary": "Barriers for holes were compared with 18 photoemission values from three groups, mostly of simple oxides on GaN. A change of insulator within one group's values was 0.63 eV off, against 1.03 eV for predicting no change, but among the metal oxides alone it was hardly better than predicting no change. Barriers for electrons failed the same check (1.6 eV off, no better than no change), and oxynitrides, the interface's own dipole and the other properties are unchecked.", "properties": {"barrier for holes": {"bar": "missed, with an error in a change of 0.63 eV, where 0.5 was allowed and predicting no change gives 1.03", "least_change_taken_as_resolved": "0.65 eV"}}, "failed": {"barrier for electrons": "an error in a change of 1.63 eV, against a bar of 0.50 and 1.60 for predicting no change"}}, "known_limit": "Against 12 measured cases on GaN and SiC, ten of this method's conduction edges were within about 0.8 eV, as often high as low. MgO's was about 3 eV too low, and that of an oxide of Al and Ti 1.5 eV too high. So a change in the barrier for electrons between insulators was no better than predicting none.", "caveats": ["By our own rule, a cell is partly crystallised if its cations' strongest Bragg peak is over half a perfect crystal's. Glassy ones have 0.15 to 0.4 of it, and some lie between.", "The hybrid's gaps of these glasses can miss those of real films by about 2 eV either way. Silica's is 9.9 eV against a measured 8.9 (Afanas'ev and Stesmans, 2000), and MgO's barriers on GaN are 2.3 eV for holes and 0.1 for electrons, against a measured 1.2 and 2.8 (Supardan and colleagues, 2019)."], "quench_ps": 13.8, "partly_crystallised": false, "strongest_bragg_peak_of_the_cations": 0.271, "barriers_ev": {"electrons": -0.071, "holes": 2.224}, "r2scan_gap_at_one_k_point_ev": 2.637, "largest_force_left_ev_angstrom": 0.158, "structure_from_learned_potential": {"lattice_angstrom": [[9.228, 5.328, 0.0], [-9.228, 5.328, 0.0], [0.0, 0.0, 45.645]], "sites_fractional": [["Si", 0.9998, 0.5, 0.6009], ["Si", 0.1684, 0.8365, 0.5995], ["Si", 0.0037, 0.0024, 0.6003], ["Si", 0.1667, 0.3344, 0.6011], ["Si", 0.3299, 0.6669, 0.602], ["Si", 0.336, 0.172, 0.5997], ["Si", 0.5025, 0.5043, 0.5995], ["Si", 0.6692, 0.8378, 0.601], ["Si", 0.4981, 0.0037, 0.6026], ["Si", 0.6666, 0.3358, 0.601], ["Si", 0.8384, 0.671, 0.5996], ["Si", 0.8328, 0.165, 0.6026], ["C", 0.1659, 0.6682, 0.5866], ["C", 0.3344, 0.0035, 0.5866], ["C", 0.1678, 0.1685, 0.5864], ["C", 0.334, 0.5025, 0.5873], ["C", 0.4999, 0.8357, 0.5885], ["C", 0.5016, 0.3369, 0.5861], ["C", 0.6697, 0.6709, 0.5867], ["C", 0.8358, 0.0018, 0.5872], ["C", 0.6674, 0.168, 0.5882], ["C", 0.8338, 0.5015, 0.5871], ["C", 0.0026, 0.8365, 0.5861], ["C", 0.9985, 0.3324, 0.5875], ["Si", 0.1665, 0.6667, 0.5454], ["Si", 0.3337, 0.0006, 0.5453], ["Si", 0.1667, 0.1669, 0.5452], ["Si", 0.3332, 0.5005, 0.5457], ["Si", 0.4998, 0.8338, 0.5462], ["Si", 0.5002, 0.3338, 0.5451], ["Si", 0.6671, 0.6676, 0.5452], ["Si", 0.8338, 0.0006, 0.5456], ["Si", 0.6669, 0.1667, 0.5461], ["Si", 0.8333, 0.5, 0.5455], ["Si", 0.0005, 0.834, 0.5449], ["Si", 0.9993, 0.3328, 0.5459], ["C", 0.1667, 0.5, 0.5315], ["C", 0.3333, 0.8333, 0.5315], ["C", 0.1667, 1.0, 0.5315], ["C", 0.3333, 0.3333, 0.5315], ["C", 0.5, 0.6667, 0.5315], ["C", 0.5, 0.1667, 0.5315], ["C", 0.6667, 0.5, 0.5315], ["C", 0.8333, 0.8333, 0.5315], ["C", 0.6667, 1.0, 0.5315], ["C", 0.8333, 0.3333, 0.5315], ["C", 0.0, 0.6667, 0.5315], ["C", 0.0, 0.1667, 0.5315], ["Si", 0.1667, 0.5, 0.4901], ["Si", 0.3333, 0.8333, 0.4901], ["Si", 0.1667, 1.0, 0.4901], ["Si", 0.3333, 0.3333, 0.4901], ["Si", 0.5, 0.6667, 0.4901], ["Si", 0.5, 0.1667, 0.4901], ["Si", 0.6667, 0.5, 0.4901], ["Si", 0.8333, 0.8333, 0.4901], ["Si", 0.6667, 1.0, 0.4901], ["Si", 0.8333, 0.3333, 0.4901], ["Si", 0.0, 0.6667, 0.4901], ["Si", 0.0, 0.1667, 0.4901], ["C", 0.1667, 0.6667, 0.4762], ["C", 0.3333, 0.0, 0.4762], ["C", 0.1667, 0.1667, 0.4762], ["C", 0.3333, 0.5, 0.4762], ["C", 0.5, 0.8333, 0.4762], ["C", 0.5, 0.3333, 0.4762], ["C", 0.6667, 0.6667, 0.4762], ["C", 0.8333, 0.0, 0.4762], ["C", 0.6667, 0.1667, 0.4762], ["C", 0.8333, 0.5, 0.4762], ["C", 0.0, 0.8333, 0.4762], ["C", 0.0, 0.3333, 0.4762], ["Si", 0.1667, 0.6667, 0.4349], ["Si", 0.3333, 0.0, 0.4349], ["Si", 0.1667, 0.1667, 0.4349], ["Si", 0.3333, 0.5, 0.4349], ["Si", 0.5, 0.8333, 0.4349], ["Si", 0.5, 0.3333, 0.4349], ["Si", 0.6667, 0.6667, 0.4349], ["Si", 0.8333, 0.0, 0.4349], ["Si", 0.6667, 0.1667, 0.4349], ["Si", 0.8333, 0.5, 0.4349], ["Si", 0.0, 0.8333, 0.4349], ["Si", 0.0, 0.3333, 0.4349], ["C", 1.0, 0.5, 0.4212], ["C", 0.1667, 0.8333, 0.4212], ["C", 0.0, 0.0, 0.4212], ["C", 0.1667, 0.3333, 0.4212], ["C", 0.3333, 0.6667, 0.4212], ["C", 0.3333, 0.1667, 0.4212], ["C", 0.5, 0.5, 0.4212], ["C", 0.6667, 0.8333, 0.4212], ["C", 0.5, 1.0, 0.4212], ["C", 0.6667, 0.3333, 0.4212], ["C", 0.8333, 0.6667, 0.4212], ["C", 0.8333, 0.1667, 0.4212], ["Si", 1.0, 0.5, 0.3797], ["Si", 0.1667, 0.8333, 0.3797], ["Si", 0.0, 0.0, 0.3797], ["Si", 0.1667, 0.3333, 0.3797], ["Si", 0.3333, 0.6667, 0.3797], ["Si", 0.3333, 0.1667, 0.3797], ["Si", 0.5, 0.5, 0.3797], ["Si", 0.6667, 0.8333, 0.3797], ["Si", 0.5, 1.0, 0.3797], ["Si", 0.6667, 0.3333, 0.3797], ["Si", 0.8333, 0.6667, 0.3797], ["Si", 0.8333, 0.1667, 0.3797], ["C", 0.1667, 0.6667, 0.3659], ["C", 0.3333, 0.0, 0.3659], ["C", 0.1667, 0.1667, 0.3659], ["C", 0.3333, 0.5, 0.3659], ["C", 0.5, 0.8333, 0.3659], ["C", 0.5, 0.3333, 0.3659], ["C", 0.6667, 0.6667, 0.3659], ["C", 0.8333, 0.0, 0.3659], ["C", 0.6667, 0.1667, 0.3659], ["C", 0.8333, 0.5, 0.3659], ["C", 0.0, 0.8333, 0.3659], ["C", 0.0, 0.3333, 0.3659], ["H", 0.1667, 0.6667, 0.3425], ["H", 0.3333, 0.0, 0.3425], ["H", 0.1667, 0.1667, 0.3425], ["H", 0.3333, 0.5, 0.3425], ["H", 0.5, 0.8333, 0.3425], ["H", 0.5, 0.3333, 0.3425], ["H", 0.6667, 0.6667, 0.3425], ["H", 0.8333, 0.0, 0.3425], ["H", 0.6667, 0.1667, 0.3425], ["H", 0.8333, 0.5, 0.3425], ["H", 0.0, 0.8333, 0.3425], ["H", 0.0, 0.3333, 0.3425], ["Si", 0.9965, 0.5045, 0.0003], ["Si", 0.1668, 0.8362, 0.9989], ["Si", 0.9947, 0.9971, 0.0004], ["Si", 0.1624, 0.3345, 0.9985], ["Si", 0.3321, 0.666, 0.9994], ["Si", 0.3316, 0.1689, 0.9994], ["Si", 0.497, 0.4996, 0.9994], ["Si", 0.666, 0.8343, 0.9981], ["Si", 0.5, 0.9994, 0.0008], ["Si", 0.6664, 0.3331, 0.001], ["Si", 0.8315, 0.667, 0.0005], ["Si", 0.8364, 0.1732, 0.0005], ["C", 0.1668, 0.6694, 0.0129], ["C", 0.3335, 0.0022, 0.0133], ["C", 0.163, 0.1672, 0.0128], ["C", 0.3299, 0.4987, 0.0133], ["C", 0.4997, 0.8321, 0.0133], ["C", 0.4989, 0.3337, 0.0134], ["C", 0.665, 0.6686, 0.0129], ["C", 0.8298, 0.0013, 0.0132], ["C", 0.6666, 0.1667, 0.0142], ["C", 0.8299, 0.5013, 0.0147], ["C", 0.999, 0.8327, 0.0139], ["C", 0.0003, 0.338, 0.0137], ["Si", 0.1669, 0.6673, 0.0547], ["Si", 0.3332, 0.0003, 0.0549], ["Si", 0.1661, 0.1671, 0.0546], ["Si", 0.3323, 0.4995, 0.0547], ["Si", 0.5002, 0.8328, 0.0549], ["Si", 0.4996, 0.3334, 0.0549], ["Si", 0.6662, 0.6673, 0.0547], ["Si", 0.8322, 0.9999, 0.0549], ["Si", 0.6667, 0.1666, 0.0554], ["Si", 0.8327, 0.5004, 0.0555], ["Si", 0.0001, 0.8331, 0.0551], ["Si", 0.0005, 0.3343, 0.0551], ["C", 0.1667, 0.5, 0.0688], ["C", 0.3333, 0.8333, 0.0688], ["C", 0.1667, 1.0, 0.0688], ["C", 0.3333, 0.3333, 0.0688], ["C", 0.5, 0.6667, 0.0688], ["C", 0.5, 0.1667, 0.0688], ["C", 0.6667, 0.5, 0.0688], ["C", 0.8333, 0.8333, 0.0688], ["C", 0.6667, 1.0, 0.0688], ["C", 0.8333, 0.3333, 0.0688], ["C", 0.0, 0.6667, 0.0688], ["C", 0.0, 0.1667, 0.0688], ["Si", 0.1667, 0.5, 0.1103], ["Si", 0.3333, 0.8333, 0.1103], ["Si", 0.1667, 1.0, 0.1103], ["Si", 0.3333, 0.3333, 0.1103], ["Si", 0.5, 0.6667, 0.1103], ["Si", 0.5, 0.1667, 0.1103], ["Si", 0.6667, 0.5, 0.1103], ["Si", 0.8333, 0.8333, 0.1103], ["Si", 0.6667, 1.0, 0.1103], ["Si", 0.8333, 0.3333, 0.1103], ["Si", 0.0, 0.6667, 0.1103], ["Si", 0.0, 0.1667, 0.1103], ["C", 0.1667, 0.6667, 0.1241], ["C", 0.3333, 0.0, 0.1241], ["C", 0.1667, 0.1667, 0.1241], ["C", 0.3333, 0.5, 0.1241], ["C", 0.5, 0.8333, 0.1241], ["C", 0.5, 0.3333, 0.1241], ["C", 0.6667, 0.6667, 0.1241], ["C", 0.8333, 0.0, 0.1241], ["C", 0.6667, 0.1667, 0.1241], ["C", 0.8333, 0.5, 0.1241], ["C", 0.0, 0.8333, 0.1241], ["C", 0.0, 0.3333, 0.1241], ["Si", 0.1667, 0.6667, 0.1655], ["Si", 0.3333, 0.0, 0.1655], ["Si", 0.1667, 0.1667, 0.1655], ["Si", 0.3333, 0.5, 0.1655], ["Si", 0.5, 0.8333, 0.1655], ["Si", 0.5, 0.3333, 0.1655], ["Si", 0.6667, 0.6667, 0.1655], ["Si", 0.8333, 0.0, 0.1655], ["Si", 0.6667, 0.1667, 0.1655], ["Si", 0.8333, 0.5, 0.1655], ["Si", 0.0, 0.8333, 0.1655], ["Si", 0.0, 0.3333, 0.1655], ["C", 1.0, 0.5, 0.1792], ["C", 0.1667, 0.8333, 0.1792], ["C", 0.0, 0.0, 0.1792], ["C", 0.1667, 0.3333, 0.1792], ["C", 0.3333, 0.6667, 0.1792], ["C", 0.3333, 0.1667, 0.1792], ["C", 0.5, 0.5, 0.1792], ["C", 0.6667, 0.8333, 0.1792], ["C", 0.5, 1.0, 0.1792], ["C", 0.6667, 0.3333, 0.1792], ["C", 0.8333, 0.6667, 0.1792], ["C", 0.8333, 0.1667, 0.1792], ["Si", 1.0, 0.5, 0.2206], ["Si", 0.1667, 0.8333, 0.2206], ["Si", 0.0, 0.0, 0.2206], ["Si", 0.1667, 0.3333, 0.2206], ["Si", 0.3333, 0.6667, 0.2206], ["Si", 0.3333, 0.1667, 0.2206], ["Si", 0.5, 0.5, 0.2206], ["Si", 0.6667, 0.8333, 0.2206], ["Si", 0.5, 1.0, 0.2206], ["Si", 0.6667, 0.3333, 0.2206], ["Si", 0.8333, 0.6667, 0.2206], ["Si", 0.8333, 0.1667, 0.2206], ["C", 0.1667, 0.6667, 0.2345], ["C", 0.3333, 0.0, 0.2345], ["C", 0.1667, 0.1667, 0.2345], ["C", 0.3333, 0.5, 0.2345], ["C", 0.5, 0.8333, 0.2345], ["C", 0.5, 0.3333, 0.2345], ["C", 0.6667, 0.6667, 0.2345], ["C", 0.8333, 0.0, 0.2345], ["C", 0.6667, 0.1667, 0.2345], ["C", 0.8333, 0.5, 0.2345], ["C", 0.0, 0.8333, 0.2345], ["C", 0.0, 0.3333, 0.2345], ["H", 0.1667, 0.6667, 0.2579], ["H", 0.3333, 0.0, 0.2579], ["H", 0.1667, 0.1667, 0.2579], ["H", 0.3333, 0.5, 0.2579], ["H", 0.5, 0.8333, 0.2579], ["H", 0.5, 0.3333, 0.2579], ["H", 0.6667, 0.6667, 0.2579], ["H", 0.8333, 0.0, 0.2579], ["H", 0.6667, 0.1667, 0.2579], ["H", 0.8333, 0.5, 0.2579], ["H", 0.0, 0.8333, 0.2579], ["H", 0.0, 0.3333, 0.2579], ["O", 0.1667, 0.8441, 0.636], ["Zr", 0.4225, 0.7504, 0.7132], ["O", 0.505, 0.8014, 0.8549], ["O", 0.0028, 0.3813, 0.8491], ["O", 0.1983, 0.0152, 0.6822], ["O", 0.2657, 0.748, 0.8039], ["O", 0.8527, 0.5712, 0.7944], ["O", 0.002, 0.4997, 0.6364], ["O", 0.4927, 0.6201, 0.7312], ["O", 0.6491, 0.5759, 0.8503], ["O", 0.3312, 0.8223, 0.6853], ["O", 0.0752, 0.8877, 0.7822], ["O", 0.7898, 0.8467, 0.8896], ["Ga", 0.4878, 0.7961, 0.9403], ["O", 0.7891, 0.1085, 0.7831], ["Zr", 0.6918, 0.9625, 0.8795], ["O", 0.4479, 0.65, 0.9114], ["O", 0.6818, 0.8393, 0.6375], ["Ga", 0.9876, 0.2552, 0.7807], ["O", 0.2397, 0.5305, 0.6994], ["O", 0.5516, 0.9464, 0.9125], ["Zr", 0.8271, 0.4921, 0.9363], ["O", 0.6976, 0.2863, 0.7474], ["O", 0.4847, 0.0097, 0.638], ["Ga", 0.0125, 0.8446, 0.6626], ["Zr", 0.0885, 0.0172, 0.8197], ["Ga", 0.3293, 0.966, 0.6616], ["O", 0.8291, 0.1235, 0.9113], ["O", 0.8501, 0.6909, 0.6358], ["O", 0.8262, 0.6642, 0.9638], ["O", 0.9063, 0.7204, 0.7354], ["Ga", 0.1332, 0.3184, 0.8479], ["Ga", 0.6802, 0.1325, 0.8133], ["O", 0.2836, 0.504, 0.7776], ["Ga", 0.0252, 0.6589, 0.7222], ["O", 0.1895, 0.7136, 0.7464], ["O", 0.621, 0.8315, 0.6954], ["Zr", 0.4254, 0.4623, 0.7621], ["O", 0.2783, 0.2824, 0.7386], ["Ga", 0.1652, 0.1777, 0.6579], ["O", 0.3261, 0.1709, 0.9635], ["Zr", 0.3452, 0.446, 0.9302], ["O", 0.8465, 0.1915, 0.9642], ["Ga", 0.2199, 0.009, 0.9416], ["O", 0.0136, 0.2866, 0.7408], ["O", 0.4939, 0.2448, 0.8569], ["Zr", 0.85, 0.7167, 0.8615], ["Ga", 0.9049, 0.4606, 0.8214], ["O", 0.0617, 0.9692, 0.9167], ["Zr", 0.8568, 0.7488, 0.7793], ["O", 0.2907, 0.0757, 0.8093], ["Ga", 0.4884, 0.2451, 0.8962], ["O", 0.3403, 0.6663, 0.9635], ["O", 0.972, 0.9749, 0.9654], ["Ga", 0.1656, 0.3317, 0.7109], ["O", 0.3709, 0.0701, 0.7434], ["O", 0.7398, 0.0866, 0.8466], ["O", 0.0754, 0.2062, 0.8098], ["O", 0.3146, 0.3008, 0.6851], ["Ga", 0.6887, 0.6834, 0.6541], ["O", 0.979, 0.5127, 0.9653], ["O", 0.9204, 0.5694, 0.8549], ["O", 0.0175, 0.0044, 0.6372], ["Zr", 0.7138, 0.7077, 0.7183], ["Ga", 0.0339, 0.5153, 0.8785], ["O", 0.8514, 0.8421, 0.6824], ["Ga", 0.5619, 0.1161, 0.7259], ["O", 0.3068, 0.6582, 0.6372], ["O", 0.5671, 0.7688, 0.792], ["O", 0.1658, 0.3249, 0.6363], ["O", 0.6627, 0.2897, 0.9121], ["O", 0.658, 0.5522, 0.7562], ["Ga", 0.3104, 0.1536, 0.7131], ["O", 0.1794, 0.1751, 0.8571], ["O", 0.4865, 0.4942, 0.9642], ["Zr", 0.1472, 0.6032, 0.6673], ["O", 0.0707, 0.8926, 0.8567], ["Ga", 0.8606, 0.3051, 0.7244], ["O", 0.0523, 0.7186, 0.6836], ["O", 0.3407, 0.1853, 0.6361], ["O", 0.1574, 0.3503, 0.9051], ["O", 0.5224, 0.9298, 0.7422], ["Zr", 0.5176, 0.3499, 0.6649], ["Ga", 0.0015, 0.2875, 0.9295], ["Zr", 0.8586, 0.8305, 0.9329], ["O", 0.1691, 0.8477, 0.9632], ["O", 0.7366, 0.1338, 0.7043], ["Ga", 0.3621, 0.6384, 0.8743], ["O", 0.2124, 0.6633, 0.8819], ["Ga", 0.6632, 0.9237, 0.7672], ["O", 0.4986, 0.9931, 0.8025], ["Zr", 0.4726, 0.398, 0.8404], ["O", 0.9472, 0.4255, 0.9136], ["O", 0.8704, 0.8378, 0.8205], ["Zr", 0.2975, 0.9446, 0.7807], ["Zr", 0.6718, 0.1378, 0.9365], ["O", 0.7831, 0.8629, 0.7516], ["O", 0.1544, 0.3379, 0.962], ["O", 0.4422, 0.3836, 0.9032], ["Ga", 0.4561, 0.8071, 0.8161], ["O", 0.8567, 0.6591, 0.9083], ["O", 0.4997, 0.385, 0.7963], ["Zr", 0.8059, 0.0264, 0.6743], ["O", 0.4912, 0.1855, 0.6944], ["O", 0.6662, 0.8322, 0.9604], ["Ga", 0.6826, 0.4068, 0.7778], ["O", 0.512, 0.9941, 0.9648], ["O", 0.8228, 0.1395, 0.6384], ["Ga", 0.1714, 0.0375, 0.8829], ["O", 0.5228, 0.5162, 0.6358], ["O", 0.3281, 0.0664, 0.9059], ["O", 0.3254, 0.4767, 0.85], ["O", 0.6531, 0.3412, 0.6366], ["O", 0.0065, 0.4373, 0.79], ["O", 0.6783, 0.3274, 0.9651], ["O", 0.9611, 0.4768, 0.7068], ["Ga", 0.1792, 0.5952, 0.7776], ["O", 0.6429, 0.5488, 0.6855], ["O", 0.0237, 0.1686, 0.6873], ["O", 0.7168, 0.3163, 0.8116]]}, "structure_after_r2scan": {"lattice_angstrom": [[9.228, 5.328, 0.0], [-9.228, 5.328, 0.0], [0.0, 0.0, 45.645]], "sites_fractional": [["Si", 0.999, 0.4968, 0.6003], ["Si", 0.1673, 0.8331, 0.599], ["Si", 0.0032, 0.9992, 0.6002], ["Si", 0.1661, 0.3328, 0.6008], ["Si", 0.3294, 0.6632, 0.6013], ["Si", 0.3353, 0.1694, 0.5992], ["Si", 0.5019, 0.5006, 0.5997], ["Si", 0.6696, 0.8343, 0.6009], ["Si", 0.4971, 0.9999, 0.6024], ["Si", 0.6663, 0.3324, 0.6005], ["Si", 0.8379, 0.6677, 0.5994], ["Si", 0.8325, 0.1614, 0.6025], ["C", 0.1656, 0.6656, 0.5863], ["C", 0.3338, 0.0009, 0.5866], ["C", 0.167, 0.1665, 0.5865], ["C", 0.3339, 0.4995, 0.5871], ["C", 0.5, 0.8329, 0.5886], ["C", 0.5015, 0.3342, 0.586], ["C", 0.669, 0.6677, 0.5867], ["C", 0.8355, 0.9988, 0.5871], ["C", 0.6669, 0.1646, 0.5882], ["C", 0.8334, 0.4989, 0.5869], ["C", 0.0019, 0.8337, 0.586], ["C", 0.9979, 0.3297, 0.5873], ["Si", 0.1664, 0.6663, 0.5452], ["Si", 0.3337, 0.0002, 0.5453], ["Si", 0.1664, 0.1666, 0.5452], ["Si", 0.3333, 0.4999, 0.5455], ["Si", 0.4999, 0.8333, 0.5461], ["Si", 0.5002, 0.3335, 0.545], ["Si", 0.6669, 0.6669, 0.5452], ["Si", 0.8338, 0.0, 0.5455], ["Si", 0.6668, 0.166, 0.5461], ["Si", 0.8332, 0.4995, 0.5454], ["Si", 0.0003, 0.8335, 0.5449], ["Si", 0.9991, 0.3321, 0.5457], ["C", 0.1667, 0.5, 0.5315], ["C", 0.3333, 0.8333, 0.5315], ["C", 0.1667, 1.0, 0.5315], ["C", 0.3333, 0.3333, 0.5315], ["C", 0.5, 0.6667, 0.5315], ["C", 0.5, 0.1667, 0.5315], ["C", 0.6667, 0.5, 0.5315], ["C", 0.8333, 0.8333, 0.5315], ["C", 0.6667, 1.0, 0.5315], ["C", 0.8333, 0.3333, 0.5315], ["C", 0.0, 0.6667, 0.5315], ["C", 0.0, 0.1667, 0.5315], ["Si", 0.1667, 0.5, 0.4901], ["Si", 0.3333, 0.8333, 0.4901], ["Si", 0.1667, 1.0, 0.4901], ["Si", 0.3333, 0.3333, 0.4901], ["Si", 0.5, 0.6667, 0.4901], ["Si", 0.5, 0.1667, 0.4901], ["Si", 0.6667, 0.5, 0.4901], ["Si", 0.8333, 0.8333, 0.4901], ["Si", 0.6667, 1.0, 0.4901], ["Si", 0.8333, 0.3333, 0.4901], ["Si", 0.0, 0.6667, 0.4901], ["Si", 0.0, 0.1667, 0.4901], ["C", 0.1667, 0.6667, 0.4762], ["C", 0.3333, 0.0, 0.4762], ["C", 0.1667, 0.1667, 0.4762], ["C", 0.3333, 0.5, 0.4762], ["C", 0.5, 0.8333, 0.4762], ["C", 0.5, 0.3333, 0.4762], ["C", 0.6667, 0.6667, 0.4762], ["C", 0.8333, 0.0, 0.4762], ["C", 0.6667, 0.1667, 0.4762], ["C", 0.8333, 0.5, 0.4762], ["C", 0.0, 0.8333, 0.4762], ["C", 0.0, 0.3333, 0.4762], ["Si", 0.1667, 0.6667, 0.4349], ["Si", 0.3333, 0.0, 0.4349], ["Si", 0.1667, 0.1667, 0.4349], ["Si", 0.3333, 0.5, 0.4349], ["Si", 0.5, 0.8333, 0.4349], ["Si", 0.5, 0.3333, 0.4349], ["Si", 0.6667, 0.6667, 0.4349], ["Si", 0.8333, 0.0, 0.4349], ["Si", 0.6667, 0.1667, 0.4349], ["Si", 0.8333, 0.5, 0.4349], ["Si", 0.0, 0.8333, 0.4349], ["Si", 0.0, 0.3333, 0.4349], ["C", 1.0, 0.5, 0.4212], ["C", 0.1667, 0.8333, 0.4212], ["C", 0.0, 0.0, 0.4212], ["C", 0.1667, 0.3333, 0.4212], ["C", 0.3333, 0.6667, 0.4212], ["C", 0.3333, 0.1667, 0.4212], ["C", 0.5, 0.5, 0.4212], ["C", 0.6667, 0.8333, 0.4212], ["C", 0.5, 1.0, 0.4212], ["C", 0.6667, 0.3333, 0.4212], ["C", 0.8333, 0.6667, 0.4212], ["C", 0.8333, 0.1667, 0.4212], ["Si", 1.0, 0.5, 0.3797], ["Si", 0.1667, 0.8333, 0.3797], ["Si", 0.0, 0.0, 0.3797], ["Si", 0.1667, 0.3333, 0.3797], ["Si", 0.3333, 0.6667, 0.3797], ["Si", 0.3333, 0.1667, 0.3797], ["Si", 0.5, 0.5, 0.3797], ["Si", 0.6667, 0.8333, 0.3797], ["Si", 0.5, 1.0, 0.3797], ["Si", 0.6667, 0.3333, 0.3797], ["Si", 0.8333, 0.6667, 0.3797], ["Si", 0.8333, 0.1667, 0.3797], ["C", 0.1667, 0.6667, 0.3659], ["C", 0.3333, 0.0, 0.3659], ["C", 0.1667, 0.1667, 0.3659], ["C", 0.3333, 0.5, 0.3659], ["C", 0.5, 0.8333, 0.3659], ["C", 0.5, 0.3333, 0.3659], ["C", 0.6667, 0.6667, 0.3659], ["C", 0.8333, 0.0, 0.3659], ["C", 0.6667, 0.1667, 0.3659], ["C", 0.8333, 0.5, 0.3659], ["C", 0.0, 0.8333, 0.3659], ["C", 0.0, 0.3333, 0.3659], ["H", 0.1667, 0.6667, 0.3425], ["H", 0.3333, 0.0, 0.3425], ["H", 0.1667, 0.1667, 0.3425], ["H", 0.3333, 0.5, 0.3425], ["H", 0.5, 0.8333, 0.3425], ["H", 0.5, 0.3333, 0.3425], ["H", 0.6667, 0.6667, 0.3425], ["H", 0.8333, 0.0, 0.3425], ["H", 0.6667, 0.1667, 0.3425], ["H", 0.8333, 0.5, 0.3425], ["H", 0.0, 0.8333, 0.3425], ["H", 0.0, 0.3333, 0.3425], ["Si", 0.9991, 0.5035, 0.0008], ["Si", 0.1665, 0.8335, 0.0002], ["Si", 0.9948, 0.9951, 0.9994], ["Si", 0.1631, 0.3323, 0.9988], ["Si", 0.3319, 0.6673, 0.9996], ["Si", 0.3316, 0.1681, 0.9995], ["Si", 0.498, 0.5009, 0.0005], ["Si", 0.6645, 0.8333, 0.9992], ["Si", 0.4989, 0.0008, 0.0006], ["Si", 0.668, 0.3369, 0.0001], ["Si", 0.8331, 0.6662, 0.9997], ["Si", 0.8366, 0.1707, 0.0008], ["C", 0.167, 0.6681, 0.0138], ["C", 0.3329, 0.0024, 0.0134], ["C", 0.1633, 0.1652, 0.0126], ["C", 0.33, 0.4989, 0.0134], ["C", 0.4995, 0.8339, 0.0135], ["C", 0.4986, 0.3334, 0.0132], ["C", 0.6664, 0.6681, 0.013], ["C", 0.8311, 0.0002, 0.0132], ["C", 0.6675, 0.1683, 0.0134], ["C", 0.8324, 0.5018, 0.0145], ["C", 0.9989, 0.8322, 0.0138], ["C", 0.0011, 0.3362, 0.0137], ["Si", 0.1667, 0.6669, 0.0551], ["Si", 0.3331, 0.0006, 0.055], ["Si", 0.1659, 0.1662, 0.0546], ["Si", 0.3321, 0.4994, 0.0548], ["Si", 0.5002, 0.8332, 0.055], ["Si", 0.4995, 0.333, 0.0549], ["Si", 0.6668, 0.667, 0.0548], ["Si", 0.8325, 0.9996, 0.0549], ["Si", 0.667, 0.167, 0.055], ["Si", 0.8331, 0.5006, 0.0554], ["Si", 0.9996, 0.8328, 0.055], ["Si", 0.0006, 0.334, 0.0551], ["C", 0.1667, 0.5, 0.0688], ["C", 0.3333, 0.8333, 0.0688], ["C", 0.1667, 1.0, 0.0688], ["C", 0.3333, 0.3333, 0.0688], ["C", 0.5, 0.6667, 0.0688], ["C", 0.5, 0.1667, 0.0688], ["C", 0.6667, 0.5, 0.0688], ["C", 0.8333, 0.8333, 0.0688], ["C", 0.6667, 1.0, 0.0688], ["C", 0.8333, 0.3333, 0.0688], ["C", 0.0, 0.6667, 0.0688], ["C", 0.0, 0.1667, 0.0688], ["Si", 0.1667, 0.5, 0.1103], ["Si", 0.3333, 0.8333, 0.1103], ["Si", 0.1667, 1.0, 0.1103], ["Si", 0.3333, 0.3333, 0.1103], ["Si", 0.5, 0.6667, 0.1103], ["Si", 0.5, 0.1667, 0.1103], ["Si", 0.6667, 0.5, 0.1103], ["Si", 0.8333, 0.8333, 0.1103], ["Si", 0.6667, 1.0, 0.1103], ["Si", 0.8333, 0.3333, 0.1103], ["Si", 0.0, 0.6667, 0.1103], ["Si", 0.0, 0.1667, 0.1103], ["C", 0.1667, 0.6667, 0.1241], ["C", 0.3333, 0.0, 0.1241], ["C", 0.1667, 0.1667, 0.1241], ["C", 0.3333, 0.5, 0.1241], ["C", 0.5, 0.8333, 0.1241], ["C", 0.5, 0.3333, 0.1241], ["C", 0.6667, 0.6667, 0.1241], ["C", 0.8333, 0.0, 0.1241], ["C", 0.6667, 0.1667, 0.1241], ["C", 0.8333, 0.5, 0.1241], ["C", 0.0, 0.8333, 0.1241], ["C", 0.0, 0.3333, 0.1241], ["Si", 0.1667, 0.6667, 0.1655], ["Si", 0.3333, 0.0, 0.1655], ["Si", 0.1667, 0.1667, 0.1655], ["Si", 0.3333, 0.5, 0.1655], ["Si", 0.5, 0.8333, 0.1655], ["Si", 0.5, 0.3333, 0.1655], ["Si", 0.6667, 0.6667, 0.1655], ["Si", 0.8333, 0.0, 0.1655], ["Si", 0.6667, 0.1667, 0.1655], ["Si", 0.8333, 0.5, 0.1655], ["Si", 0.0, 0.8333, 0.1655], ["Si", 0.0, 0.3333, 0.1655], ["C", 1.0, 0.5, 0.1792], ["C", 0.1667, 0.8333, 0.1792], ["C", 0.0, 0.0, 0.1792], ["C", 0.1667, 0.3333, 0.1792], ["C", 0.3333, 0.6667, 0.1792], ["C", 0.3333, 0.1667, 0.1792], ["C", 0.5, 0.5, 0.1792], ["C", 0.6667, 0.8333, 0.1792], ["C", 0.5, 1.0, 0.1792], ["C", 0.6667, 0.3333, 0.1792], ["C", 0.8333, 0.6667, 0.1792], ["C", 0.8333, 0.1667, 0.1792], ["Si", 1.0, 0.5, 0.2206], ["Si", 0.1667, 0.8333, 0.2206], ["Si", 0.0, 0.0, 0.2206], ["Si", 0.1667, 0.3333, 0.2206], ["Si", 0.3333, 0.6667, 0.2206], ["Si", 0.3333, 0.1667, 0.2206], ["Si", 0.5, 0.5, 0.2206], ["Si", 0.6667, 0.8333, 0.2206], ["Si", 0.5, 1.0, 0.2206], ["Si", 0.6667, 0.3333, 0.2206], ["Si", 0.8333, 0.6667, 0.2206], ["Si", 0.8333, 0.1667, 0.2206], ["C", 0.1667, 0.6667, 0.2345], ["C", 0.3333, 0.0, 0.2345], ["C", 0.1667, 0.1667, 0.2345], ["C", 0.3333, 0.5, 0.2345], ["C", 0.5, 0.8333, 0.2345], ["C", 0.5, 0.3333, 0.2345], ["C", 0.6667, 0.6667, 0.2345], ["C", 0.8333, 0.0, 0.2345], ["C", 0.6667, 0.1667, 0.2345], ["C", 0.8333, 0.5, 0.2345], ["C", 0.0, 0.8333, 0.2345], ["C", 0.0, 0.3333, 0.2345], ["H", 0.1667, 0.6667, 0.2579], ["H", 0.3333, 0.0, 0.2579], ["H", 0.1667, 0.1667, 0.2579], ["H", 0.3333, 0.5, 0.2579], ["H", 0.5, 0.8333, 0.2579], ["H", 0.5, 0.3333, 0.2579], ["H", 0.6667, 0.6667, 0.2579], ["H", 0.8333, 0.0, 0.2579], ["H", 0.6667, 0.1667, 0.2579], ["H", 0.8333, 0.5, 0.2579], ["H", 0.0, 0.8333, 0.2579], ["H", 0.0, 0.3333, 0.2579], ["O", 0.1642, 0.8369, 0.6354], ["Zr", 0.4236, 0.7216, 0.7132], ["O", 0.5162, 0.7497, 0.8547], ["O", 0.0295, 0.3105, 0.8543], ["O", 0.2051, 0.99, 0.6829], ["O", 0.267, 0.7084, 0.8039], ["O", 0.8605, 0.5349, 0.7912], ["O", 0.9995, 0.4919, 0.6359], ["O", 0.4969, 0.5939, 0.731], ["O", 0.67, 0.5163, 0.8499], ["O", 0.334, 0.7961, 0.6855], ["O", 0.0836, 0.8414, 0.7819], ["O", 0.8086, 0.8074, 0.8875], ["Ga", 0.4842, 0.7218, 0.9398], ["O", 0.785, 0.0768, 0.7838], ["Zr", 0.7005, 0.9142, 0.8785], ["O", 0.4409, 0.5758, 0.9131], ["O", 0.6854, 0.833, 0.6374], ["Ga", 0.9873, 0.2088, 0.7805], ["O", 0.2417, 0.5047, 0.6992], ["O", 0.555, 0.8775, 0.9118], ["Zr", 0.8427, 0.4608, 0.9359], ["O", 0.7008, 0.2582, 0.7469], ["O", 0.4818, 0.0015, 0.638], ["Ga", 0.0151, 0.8268, 0.6629], ["Zr", 0.1003, 0.9749, 0.8188], ["Ga", 0.3251, 0.9341, 0.6619], ["O", 0.8433, 0.0588, 0.9135], ["O", 0.8493, 0.6839, 0.6356], ["O", 0.8348, 0.6633, 0.9631], ["O", 0.9118, 0.6989, 0.7341], ["Ga", 0.1642, 0.2696, 0.8664], ["Ga", 0.6779, 0.098, 0.8148], ["O", 0.2841, 0.469, 0.7773], ["Ga", 0.0289, 0.6335, 0.7215], ["O", 0.1888, 0.6766, 0.7466], ["O", 0.6216, 0.8044, 0.6947], ["Zr", 0.4317, 0.4375, 0.762], ["O", 0.2864, 0.2584, 0.7382], ["Ga", 0.1652, 0.1755, 0.656], ["O", 0.3269, 0.1705, 0.9622], ["Zr", 0.3548, 0.3693, 0.9339], ["O", 0.8475, 0.179, 0.9642], ["Ga", 0.2568, 0.9949, 0.9421], ["O", 0.0161, 0.261, 0.741], ["O", 0.5066, 0.1891, 0.857], ["Zr", 0.8669, 0.6725, 0.8622], ["Ga", 0.9005, 0.4282, 0.8187], ["O", 0.0926, 0.9453, 0.9168], ["Zr", 0.8631, 0.719, 0.7786], ["O", 0.3045, 0.0382, 0.8074], ["Ga", 0.515, 0.1938, 0.8963], ["O", 0.3351, 0.6701, 0.9641], ["O", 0.9734, 0.9733, 0.9639], ["Ga", 0.1696, 0.3077, 0.7113], ["O", 0.3719, 0.036, 0.742], ["O", 0.7334, 0.0487, 0.8482], ["O", 0.0658, 0.1195, 0.8002], ["O", 0.3096, 0.2795, 0.6848], ["Ga", 0.6864, 0.6727, 0.6543], ["O", 0.9913, 0.5073, 0.9654], ["O", 0.9337, 0.5151, 0.8545], ["O", 0.0176, 0.9998, 0.6372], ["Zr", 0.7193, 0.6885, 0.718], ["Ga", 0.0442, 0.4577, 0.8774], ["O", 0.8567, 0.8276, 0.6822], ["Ga", 0.563, 0.0904, 0.7252], ["O", 0.3055, 0.6502, 0.6365], ["O", 0.5635, 0.7267, 0.7914], ["O", 0.1638, 0.3263, 0.6363], ["O", 0.6783, 0.2236, 0.9144], ["O", 0.6651, 0.5286, 0.7561], ["Ga", 0.314, 0.1289, 0.7126], ["O", 0.1935, 0.1181, 0.8574], ["O", 0.4891, 0.5004, 0.9649], ["Zr", 0.1467, 0.5742, 0.6667], ["O", 0.0863, 0.8363, 0.8565], ["Ga", 0.864, 0.2779, 0.7242], ["O", 0.0554, 0.6944, 0.6827], ["O", 0.3384, 0.1846, 0.6355], ["O", 0.1641, 0.2737, 0.9077], ["O", 0.522, 0.8999, 0.7426], ["Zr", 0.5172, 0.3352, 0.6646], ["Ga", 0.0043, 0.2433, 0.9312], ["Zr", 0.8908, 0.8218, 0.9318], ["O", 0.1698, 0.838, 0.9645], ["O", 0.7356, 0.1079, 0.7041], ["Ga", 0.3791, 0.5875, 0.8753], ["O", 0.2245, 0.607, 0.8803], ["Ga", 0.6597, 0.891, 0.7686], ["O", 0.5033, 0.9488, 0.8029], ["Zr", 0.4901, 0.3446, 0.8392], ["O", 0.9642, 0.3834, 0.9143], ["O", 0.8801, 0.7893, 0.8215], ["Zr", 0.3042, 0.9035, 0.7789], ["Zr", 0.6708, 0.0616, 0.9372], ["O", 0.7845, 0.8347, 0.7529], ["O", 0.157, 0.322, 0.9622], ["O", 0.468, 0.327, 0.9075], ["Ga", 0.4542, 0.7621, 0.817], ["O", 0.8789, 0.6292, 0.9081], ["O", 0.5048, 0.3493, 0.7947], ["Zr", 0.8095, 0.0108, 0.6726], ["O", 0.5003, 0.18, 0.6954], ["O", 0.6606, 0.8333, 0.9618], ["Ga", 0.6841, 0.3758, 0.7761], ["O", 0.5024, 0.0049, 0.9646], ["O", 0.824, 0.1327, 0.6382], ["Ga", 0.195, 0.9778, 0.8821], ["O", 0.5213, 0.5088, 0.636], ["O", 0.3524, 0.0169, 0.9064], ["O", 0.3523, 0.4197, 0.8554], ["O", 0.6527, 0.3331, 0.6362], ["O", 0.0117, 0.392, 0.793], ["O", 0.6812, 0.3492, 0.9646], ["O", 0.9609, 0.4498, 0.7063], ["Ga", 0.1758, 0.555, 0.778], ["O", 0.6458, 0.5338, 0.6849], ["O", 0.0227, 0.154, 0.6864], ["O", 0.7114, 0.2815, 0.8113]]}, "definitions": "The barrier for holes is the channel's valence edge less the insulator's, and that for electrons is the insulator's conduction edge less the channel's. By our own rule, the glass's valence edge passes over one filled level for every 20 anions, which in oxides usually puts it 0.2 to 0.7 eV under the highest, and with nitrogen can put it further. Its conduction edge passes over up to as many empty levels that are spread over fewer than ten atoms.", "run_times": ["r²SCAN and HSE06 on the channel's crystal (8 atoms): 8 s on 16 vCPUs (Intel Xeon).", "melt, quench and vibrations of the glass with PET-MAD, 6 runs (108 atoms): 845 to 2,530 s each on 4 vCPUs (AMD EPYC, Intel Xeon).", "r²SCAN relaxation of the glass in the DFT code, 6 runs (108 atoms): 100 to 278 s each on 16 vCPUs (AMD EPYC, Intel Xeon).", "levels of the glass in the DFT code, once with HSE06 and twice with dielectric-dependent PBE0, 6 runs (108 atoms): 224 to 487 s each on 16 vCPUs (AMD EPYC, Intel Xeon).", "melt and quench of the insulator on the channel with PET-MAD, 10 runs (288 atoms): 808 to 1,857 s each on 16 vCPUs (AMD EPYC, Intel Xeon).", "r²SCAN relaxation of the stack in the DFT code, 10 runs (384 atoms): 183 to 539 s each on 16 vCPUs (AMD EPYC, Intel Xeon)."]}